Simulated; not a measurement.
{"formula": "Y6W0.25Te0.75O12", "space_group": "R-3", "property": "random alloy", "of": {"alloy": "Y6W1-xTexO12", "x": 0.75}, "method": {"name": "r²SCAN on a special quasirandom cell of 152 atoms, at 0 K and without the entropy of mixing; the gap is HSE06's without spin–orbit coupling, self-consistent on one k-point, plus what a dense mesh adds in the end members, and with degenerate band edges averaged", "program": "The DFT code, and icet 4.0 for the arrangement"}, "notes": ["In our tests two codes' mixing energies differed by up to 1.3 meV per atom, which here would be 0.13 eV in the interaction parameter.", "The cell holds only 2 W atoms, so it is a rough stand-in for a random alloy.", "The distances are means over each shared site's 6 nearest atoms.", "Coordinates of k are in the reciprocal axes of the conventional cell."], "caution": "Some of these results are doubtful; see the notes after them.", "structure": {"cell": {"a": 9.778, "c": 9.332}, "sites": [["Y", "18f", 0.0417, 0.2536, 0.6441], [{"W": 0.25, "Te": 0.75}, "3a", 0, 0, 0], ["O", "18f", 0.0318, 0.224, 0.4009], ["O", "18f", 0.04, 0.1843, 0.8886]], "relaxed_in": "r²SCAN", "starting_structure": "one between the relaxed Y6WO12 and Y6TeO12, both begun in the structure of Y6WO12, which is a measured one from the Crystallography Open Database"}, "values": {"band_gap_eV": 4.64, "band_gap_with_spin_orbit_eV": 4.53, "gap_type": null, "bowing_at_this_x_eV": null, "end_members_gaps_in_this_structure_eV": {"Y6WO12": 4.56, "Y6TeO12": 4.75}, "mixing_energy_meV_per_atom": 0.0, "interaction_parameter_eV_per_shared_site": 0.003, "formation_energy_eV_per_atom": -3.458, "density_g_per_cm3": 5.59, "volume_Å3_per_atom": 13.56, "volume_above_vegards_law_percent": 0.0, "mean_nearest_neighbour_distances_Å": {"W–O": 1.94, "Te–O": 1.95}}, "ground_state": {"method": "r²SCAN", "program": "dft", "energy_above_hull_meV_per_atom": 0}, "notes_on_the_results": {"notes": ["The conduction bottom has only 25% of its weight near k = (0.02, 0.92, 0.04), unlike an end member's, so the gap counts as neither direct nor indirect. It may be narrower in a larger cell.", "The gap with spin–orbit coupling is HSE06's, less the 0.11 eV that the coupling takes from r²SCAN's gap in this cell.", "The bowing has no value, since a band edge is unlike the end members'. Taken as they stand, the gaps would give 3.57 eV.", "That figure is of the gap from near k = (0.47, −0.4, 0.17) to near k = (0.02, 0.92, 0.04), which is 4.56 eV in Y6WO12 and 5.55 in Y6TeO12.", "The structure is the supercell's average, in Y6WO12's symmetry, and the atoms lie up to 0.03 Å from its sites. A learned potential took the relaxation's first steps, and DFT finished it.", "The formation energy is relative to hcp Y (ferromagnetic in r²SCAN, unlike the real metal; the moments lower that metal by about 40 meV per Y atom), trigonal Te, bcc W and O₂ molecules."], "on_the_method": {"known_error": "In our tests on 35 oxides of early transition metals to which it gave over 4 eV, HSE06's gap was always wider than the measured one, mostly an edge of absorption, by 1.0 eV on average."}}, "run_times": {"this_property": ["r²SCAN single point (19 atoms, 54 k-points, spin-polarised): 3 s on one H100 GPU.", "r²SCAN single point, 2 runs (19 atoms): 7 s (3×3×3 k-mesh) and 14 s (160 k-points) on 4 vCPUs.", "r²SCAN relaxation (19 atoms, 54 k-points, 5 steps): 10 s on 16 vCPUs (AMD EPYC).", "r²SCAN single point with band energies, 2 runs (19 atoms, 54 k-points): 7 s (bands at 63 k-points) and 8 s (bands at 53 k-points) on 16 vCPUs (AMD EPYC).", "r²SCAN single point with band energies (19 atoms, 54 k-points, bands at 15 k-points): 10 s on 4 vCPUs (AMD EPYC).", "r²SCAN+SOC single point with band energies (19 atoms, 3×3×3 k-mesh, bands at 12 k-points): 10 s on 16 vCPUs (AMD EPYC).", "The learned potential PET-MAD, first guess at the structure, which DFT may not use (19 atoms): 12 s on 4 vCPUs (Intel Xeon).", "r²SCAN single point, 4 runs (19 atoms): from 15 s (64 k-points) to 20 s (54 k-points, spin-polarised) on 4 vCPUs, summing to 70 s.", "r²SCAN relaxation, 2 runs: 7 s (19 atoms, 54 k-points, 5 steps) and 1.7 min (152 atoms, 2×2×2 k-mesh, 4 steps) on 16 vCPUs (AMD EPYC).", "r²SCAN single point with band energies, 2 runs: 7 s (19 atoms, 54 k-points, bands at 63 k-points) and 1.7 min (152 atoms, 1 k-point, bands at 12 k-points) on 16 vCPUs (AMD EPYC).", "r²SCAN single point with band energies, 4 runs (19 atoms): from 7 s (8 k-points, bands at 5 k-points) to 13 s (54 k-points, bands at 18 k-points) on 4 vCPUs (AMD EPYC), summing to 40 s.", "The learned potential PET-MAD, relaxations of the shaken end members, with the choice of their supercell (152 atoms): 67 s on 4 vCPUs (Intel Xeon).", "HSE06 single point with band energies, 4 runs (19 atoms, bands at 5 k-points): from 20 s (3×3×3 k-mesh) to 39 s (8 k-points) on 16 vCPUs (AMD EPYC), summing to 2.0 min.", "icet and the learned potential PET-MAD, search for a special quasirandom structure, and its relaxation to start DFT from (152 atoms): 66 s on 4 vCPUs (AMD EPYC).", "r²SCAN+SOC single point with band energies (19 atoms, 8 k-points, bands at 5 k-points): 25 s on 4 vCPUs (AMD EPYC).", "r²SCAN+SOC single point with band energies, 2 runs: 11 s (19 atoms, 8 k-points, bands at 5 k-points) and 3.0 min (152 atoms, 1 k-point, bands at 2 k-points) on 16 vCPUs (AMD EPYC).", "HSE06 single point with unfolded bands (152 atoms, 1 k-point, bands at 5 k-points): 51 min on 32 vCPUs (AMD EPYC).", "Together these used 30 vCPU-hours and 3 s of an H100.", "Of these, the runs added for a random alloy's supercell (methods run: r²SCAN, a learned potential, HSE06, r²SCAN+SOC) used 30 vCPU-hours and 3 s of an H100.", "A calculation may also rest on runs that weren't added for it.", "Its runs, timed or not, include those on its pure end members."]}}